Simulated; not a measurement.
{"formula": "ZrFe2P2", "space_group": "P-3m1", "property": "plasma frequency and Fermi velocity", "method": {"name": "r²SCAN", "program": "The DFT code and BoltzTraP2 26.3.1", "known_error": "In our tests on 28 metals, its plasma frequencies missed the measured ones by 13% in the median and were mostly too high, most of all in the magnets Fe and FeSn, at 1.7 and 2.6 times the measured."}, "notes": ["BoltzTraP2 interpolated the bands from 403 irreducible k-points. The sums over the Fermi surface are at 300 K, without spin–orbit coupling, averaged over magnetic domains. The plasma frequency is Drude's, unscreened. All electrons are taken to have one mean free path λ, which isn't calculated. Correlations that make electrons heavier are left out.", "These are the figures of the magnetic order that is given, and can change much with that order.", "The remaining notes are on the crystal's structure and ground state.", "r²SCAN puts the magnetic metals Cr, Fe and Co too low in energy beside many of their compounds, so one that has been made can seem unstable, most of all where that element is among its competing phases.", "r²SCAN can give a metal moments that are too large, or that the real one lacks, and can choose the wrong order."], "caution": "The crystal's structure or ground state is in some doubt; see the notes after the results.", "values": {"plasma_frequency_eV": 2.6, "rms_fermi_velocity_1e5_m_per_s": 2.47, "resistivity_times_mean_free_path_1e-16_ohm_m2": 19.1, "lowest_plasma_frequency_eV": 2.53, "highest_plasma_frequency_eV": 2.72, "resistivity_times_mean_free_path_along_best_axis_1e-16_ohm_m2": 17.7, "resistivity_times_mean_free_path_along_worst_axis_1e-16_ohm_m2": 19.9}, "structure": {"cell": {"a": 3.761, "c": 6.033}, "sites": [["Zr", "1a", 0, 0, 0], ["Fe", "2d", "1/3", "2/3", 0.3551], ["P", "2d", "1/3", "2/3", 0.7324]], "relaxed_in": "r²SCAN", "starting_structure": "a guess, made by putting other elements into a known structure and scaling its cell"}, "ground_state": {"method": "r²SCAN", "program": "dft", "energy_above_hull_meV_per_atom": 55, "magnetic_order": "antiferromagnetic"}, "notes_on_the_results": {"notes": ["The plasma frequency is 2.53 eV in the ab plane and 2.72 along c, with a root mean square of 2.60. On their own k-mesh, these sums have 0.62 states per eV and atom at the Fermi level.", "The resistivity times λ is 19.9 × 10⁻¹⁶ Ω m² in the ab plane and 17.7 along c, with a harmonic mean of 19.1.", "The remaining notes are on the crystal's structure and ground state.", "Another structure of this formula, one from OQMD in space group I4/mmm, lies 9 meV per atom below the crystal.", "In its magnetic order, a distortion strains the crystal by up to 0.4%, which is averaged out in the structure that is given."]}, "run_times": {"this_property": ["r²SCAN single point with band energies, 3 runs (10 atoms, 768 k-points, spin-polarised): from 21 s (bands at 137 k-points) to 29 s (bands at 320 k-points) on 16 vCPUs (AMD EPYC), summing to 77 s.", "BoltzTraP2, band interpolation and Boltzmann transport, 2 runs (10 atoms, 14 bands): 4 s (137 irreducible k-points) and 5 s (403 irreducible k-points) on 4 vCPUs (AMD EPYC).", "Together these used 21 vCPU-minutes."]}}